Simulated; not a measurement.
{"subject": "Segregation of H as an interstitial to the coherent interface of C54 TiSi2(001) with O-terminated α-quartz SiO2(0001)", "series": ["Guests as interstitials at the coherent interface of C54 TiSi2(001) with O-terminated α-quartz SiO2(0001), in which the guest changes", "H as an interstitial at the interfaces of TiSi2 (C54), in which the other material or the faces that meet changes"], "method": "Plane-wave PAW r²SCAN, at a cutoff of 540 eV, with no spin–orbit coupling, zero-point energy or entropy. The periodic cell has 108 sites and one guest for every 0.59 nm² of the interface, 8.2 Å from its images. Its size is fixed, and its second interface, whose atoms are held, is 12.8 Å away across the TiSi2. The learned potential PET-MAD proposed forms at the interface from 66 starts. r²SCAN relaxed 8 of those forms, mostly the likeliest to be lowest. The perfect crystal, in a cell of 96 sites, was searched likewise. The potential also started the guest on the host's sites, with that atom pushed into a hole or onto the face, and in further holes. Forms that DFT found lower from those are included. Throughout, the perfect crystal included, the guest is an added atom. It may prefer another sort of site, which isn't compared here. A guest beside a vacancy wasn't tried, and a large one may lie lower there. Nor was it tried on the sites of the SiO2 or inside that, where it may lie lower. Relaxations ran to 0.015 eV/Å, looser than the program's default, on 6 k-points with a Gaussian smearing of 0.25 eV. Each energy is a single point on 41 k-points, at a smearing of 0.15 eV, with a search for lower electronic states, extrapolated to no smearing. In those the program solves a few k-points and interpolates to the rest, which isn't its default, and the search's trials take a coarser mesh. The other cells' meshes are about as dense. The other methods are such single points on r²SCAN's lowest structures, scaled to their own volume of TiSi2: PBEsol (510 eV, lengths × 0.996) and RPBE (510 eV, lengths × 1.0114). Neighbours are an element's atoms up to 1.25 times as far as its nearest. A Bader charge is left out where the program warned that the basins are ill-defined. A segregation energy is a form's energy less that of the guest's lowest form in the perfect crystal, so a negative one means that the interface binds it. Whether the guest would dissolve or precipitate isn't tested.", "known_errors": "In our tests on 6 cases at interfaces, twice the area moved the lowest segregation energy by 0.04 eV on average (8% of the mean size, and at most 0.11 eV), and the change in the work of separation by 0.07 eV on average (8% of the mean size, and at most 0.18 eV). Harder searches on other potentials found a form over 0.05 eV lower, in the bulk or at the interface, in none of 20 random cases, and on the faces in 4 of 20. None of those tests had a compound wire or SiO2. An added guest in a conducting compound has many forms. ", "lab_check": "Too few measurements could be compared to pass or fail our segregation energies at interfaces. Against the only one, a loosely measured enthalpy at Al's interface with Al₂O₃, r²SCAN bound the guest too weakly, by 57% of the measured size.", "clean_interface": {"method": "r²SCAN", "surface_cells_of_wire_and_partner": [1, 1], "angle_between_their_shortest_lattice_vectors_deg": 0.1, "wire_strain_percent": 0, "partner_principal_strains_percent": [-2.9, -3.4], "wire_thickness_A": 12.8, "partner_thickness_A": 11.4, "wire_atoms_in_a_full_layer": 9, "wire_atoms_added_at_the_interface": -6, "wires_outer_layers": [{"atoms": 3, "spacing_from_the_partners_first_layer_A": 0.36}, {"atoms": 9, "spacing_from_the_partners_first_layer_A": 2.23}], "pairs_across_the_interface": {"Si-O": {"shortest_A": 1.65, "within_2.12_A": {"pairs_per_nm2": 6.8, "mean_A": 1.7}}, "Si-Si": {"shortest_A": 2.88}, "Ti-O": {"shortest_A": 1.94, "within_2.71_A": {"pairs_per_nm2": 11.9, "mean_A": 2.22}}, "Ti-Si": {"shortest_A": 2.91, "within_3.25_A": {"pairs_per_nm2": 3.4, "mean_A": 3.07}}}, "work_of_separation_J_m2": 6.42, "parted_face": "The faces keep the interface's own arrangement or number of atoms, so they aren't both perfect.", "work_of_adhesion_against_a_perfect_face_J_m2": 6.09, "work_of_parting_one_layer_within_the_wire_J_m2": 3.26, "bonds_that_the_partners_bare_face_formed_A": {"O-O": [1.61, 1.61, 1.61]}, "found_by": "learned potentials' searches over translations and the number of the wire's formula units, with the lowest forms relaxed in r²SCAN. The orientation and termination were chosen, and the interface was kept sharp."}, "in_the_perfect_crystal": [{"form": "interstitial", "r²SCAN": {"nearest_site_of_the_clean_cell_A": 1.62, "guest_to_neighbours_A": {"Si": [1.79, 1.82], "Ti": [1.82, 1.85]}, "guest_Voronoi_volume_A3": 8.0, "largest_move_of_the_host_A": 0.18, "guest_Bader_charge_e": -0.68}}], "at_the_interface": [{"form": "interstitial, 0.2 Å from the plane, towards the SiO2", "such_places_per_nm2": 1.7, "r²SCAN": {"nearest_site_of_the_clean_cell_A": 1.73, "guest_to_neighbours_A": {"Si": [1.51]}, "guest_Voronoi_volume_A3": 15.9, "largest_move_of_the_host_A": 0.23, "segregation_energy_eV": -0.58}}, {"form": "interstitial, 1.2 Å from the plane, towards the SiO2", "such_places_per_nm2": 1.7, "r²SCAN": {"nearest_site_of_the_clean_cell_A": 1.42, "guest_to_neighbours_A": {"Si": [1.55], "Ti": [1.81], "O": [2.14, 2.26, 2.46, 2.58]}, "guest_Voronoi_volume_A3": 11.0, "largest_move_of_the_host_A": 0.3, "guest_Bader_charge_e": -0.68, "segregation_energy_eV": -0.56}}, {"form": "interstitial, 0.2 Å from the plane", "such_places_per_nm2": 1.7, "r²SCAN": {"nearest_site_of_the_clean_cell_A": 1.66, "guest_to_neighbours_A": {"Si": [1.59], "Ti": [2.02]}, "guest_Voronoi_volume_A3": 14.2, "largest_move_of_the_host_A": 0.21, "guest_Bader_charge_e": -0.68, "segregation_energy_eV": -0.48}}, {"form": "interstitial, 0.2 Å from the plane", "such_places_per_nm2": 1.7, "r²SCAN": {"nearest_site_of_the_clean_cell_A": 1.67, "guest_to_neighbours_A": {"Si": [1.58], "Ti": [1.87]}, "guest_Voronoi_volume_A3": 13.4, "largest_move_of_the_host_A": 0.13, "guest_Bader_charge_e": -0.66, "segregation_energy_eV": -0.33}}, {"form": "interstitial, 0.5 Å from the plane", "such_places_per_nm2": 1.7, "r²SCAN": {"nearest_site_of_the_clean_cell_A": 1.46, "guest_to_neighbours_A": {"Si": [1.65], "Ti": [1.76, 1.9]}, "guest_Voronoi_volume_A3": 9.2, "largest_move_of_the_host_A": 0.24, "guest_Bader_charge_e": -0.7, "segregation_energy_eV": -0.32}}, {"form": "interstitial, 0.8 Å from the plane, towards the SiO2", "such_places_per_nm2": 1.7, "r²SCAN": {"nearest_site_of_the_clean_cell_A": 1.49, "guest_to_neighbours_A": {"Si": [1.48]}, "guest_Voronoi_volume_A3": 13.0, "largest_move_of_the_host_A": 0.41, "segregation_energy_eV": -0.31}}], "lowest_form": {"segregation_energy_eV": {"r²SCAN": -0.58, "PBEsol": -0.37, "RPBE": -0.53}, "agreement": "The methods agree on the sign. In r²SCAN, PBEsol and RPBE the interface binds the guest. They span 0.21 eV, or 36% of the largest."}, "cohesion": {"method": "The cell is parted between its two materials by 13 Å of vacuum, with a dipole correction, and relaxed. The change in the work of separation is the guest's energy on the faces less that in its lowest form at the interface (Rice and Wang's measure), so a positive one strengthens it and a negative one embrittles it. This is ideal brittle parting, with no plasticity, and it matters only as far as the guest gathers there. r²SCAN relaxed 5 of the potential's forms on the faces. The two materials stay joined at the cell's second interface.", "lab_check": "This sort missed its lab check, of the sign of a guest's effect on adhesion. With the guest in the lowest form that counted on either face, r²SCAN (in some cases r²SCAN+rVV10) had the right sign in 12 of 13 cases where it lowers a measured adhesion, and in 6 of 11 where it raises one (3 of 11 before we found values on oxides' faces unsound, and stopped counting them). With the guest kept on the wire's face those were 9 of 13 and 9 of 11. Most of the measurements are loose, and a bare face can be far more reactive than a real one.", "doubts": ["The bare oxygen-rich face is far more reactive than a real one, and the lowest way of pairing its oxygens wasn't searched for.", "Some of these results are doubtful; see the notes after them."], "with_the_guest_on_the_face_of_the_wire": {"form": "added, in the outermost plane of the face of TiSi2", "r²SCAN": {"guest_to_neighbours_A": {"Ti": [1.84, 1.9]}, "largest_move_of_the_host_A": 0.06, "guest_Bader_charge_e": -0.61, "change_in_work_function_eV": 0.21, "segregation_energy_eV": -1.6}, "change_in_work_of_separation_eV_per_guest": {"r²SCAN": -1.02, "PBEsol": -1.07, "RPBE": -1.03}, "at_this_coverage": {"r²SCAN": {"J_m2": -0.28, "percent_of_the_clean_work": -4.3}}, "agreement": "The methods agree on the sign. In r²SCAN, PBEsol and RPBE it lowers the work of this parting, which may not be the easiest. They span 0.05 eV, or 5% of the largest."}, "with_the_guest_on_the_face_of_the_other_material": "No value is given. That parting may be the easier one.", "notes_on_the_results": {"doubts": ["Relaxed again without the guest, the host of the form on the TiSi2 ends in another form, 0.34 eV below the clean parted cell in r²SCAN. The guest's energies there count from that host. If it takes that form only once the guest has gone, they're too high by as much.", "In r²SCAN and RPBE, on the faces, the cell without the guest is magnetic, which may be an artefact.", "The clean TiSi2 parts more easily within itself, so this isn't where the joint would break, and its own atoms may also gain by staying on the other face.", "So its faces are metastable, and the value of a guest that disturbs them is unsure by up to about 1.6 eV."]}}, "structure": {"about": "The lowest form at the interface, relaxed in r²SCAN, in Å, from the guest outwards. The interface is normal to z.", "cell": [[7.115, 4.132, 0.0], [-7.158, 4.132, 0.0], [-1.769, 0.437, 24.259]], "atoms": "H 0.00 0.00 0.00; Si 0.36 -0.26 -1.44; O 0.60 2.50 0.58; O -0.47 -0.75 2.60; Si -2.11 1.28 -1.59; O -2.10 -1.92 0.75; Si -1.96 -0.90 2.08; O 2.56 0.66 1.47; Ti 0.34 2.65 -1.44; O -2.60 0.50 1.60; Ti -2.21 -1.58 -1.57; Si 0.30 -2.74 -1.57; Si 2.55 1.12 -1.70; Si -1.08 -3.24 0.17; Ti 2.58 2.25 0.41; Ti 2.66 -1.57 -1.59; O 2.92 -1.84 0.63; Si -3.46 0.83 0.22; Si 2.90 -0.81 1.95; Ti -0.87 0.53 -3.63; Si 0.36 3.25 2.00; O 1.93 -1.46 3.08; O -0.38 -3.64 1.62; Si 0.50 -1.31 3.78; O -0.44 2.47 3.16; Si 1.47 -0.85 -3.76; Si -0.88 -2.19 -3.67; Si 1.48 1.96 -3.70; O -2.86 -1.54 3.26; Si -4.52 -0.21 -1.55; Si -0.92 3.29 -3.66; Si -3.30 -0.82 -3.70; Si -1.90 2.75 3.82; O 0.49 -0.30 5.05; O 2.22 1.45 4.41; O 0.00 -2.72 4.37; O 4.37 -0.83 2.60; Si 5.01 -0.28 -1.52; O -2.45 1.38 4.44; Si -3.24 1.93 -3.70; Ti 3.88 0.54 -3.71; O -5.22 -0.73 2.57; Si 1.38 0.88 5.67; Si -4.34 -1.29 3.85; Si -0.93 -0.84 -5.81; Ti 1.47 0.56 -5.84; Si -0.87 1.94 -5.81; Si 1.52 -2.19 -5.84; Si -0.89 -3.26 5.62; O 0.42 2.00 6.30; Si -3.37 0.88 5.68; O -4.35 -0.24 5.05; Ti -3.29 0.55 -5.84; Ti -5.67 0.57 -3.68; O -1.86 -2.12 6.24; Si 1.42 3.30 -5.83; Si 3.82 -0.85 -5.84; O 2.87 -2.08 6.28; O 2.39 0.38 6.82; O -2.41 0.33 6.85; Si 3.87 1.97 -5.83; O 5.32 -0.31 5.03; Si -1.83 -1.05 7.46; O -0.33 -0.85 8.00; Si 0.23 1.23 -7.97; Si 2.93 -0.99 7.47; Ti 0.29 -1.51 -7.96; Si 0.53 3.12 7.47; Si -2.05 -0.13 -7.95; Si 2.70 -0.13 -7.96; Ti 6.22 0.54 -5.81; Ti 2.65 2.63 -7.95; Si 2.64 -2.90 -7.98; O 2.05 -1.45 8.74; O -0.34 2.70 8.76; O 4.44 -0.83 8.01; O -2.70 -1.52 8.72; Si 0.54 -1.33 9.28; Si 5.00 1.23 -7.97; O -5.07 -0.87 7.99; Ti 5.05 -1.51 -7.95; O -7.08 0.37 6.81; Si -1.85 2.81 9.29; Si 0.27 -0.11 -10.10; Si -4.20 -1.36 9.28; O 0.09 -2.70 9.97; O -2.31 1.44 9.97; Si -2.12 1.20 -10.07; O 2.44 1.41 9.97; O 0.42 -0.19 10.46; Ti -2.10 -1.51 -10.15; Si 2.64 1.20 -10.07; Ti 0.26 2.63 -10.15; Si 0.29 -2.93 -10.07; Ti 2.66 -1.51 -10.15; Si 7.45 -0.12 -7.96; Si -4.49 -0.11 -10.10; Si 5.02 -0.11 -10.09; O -4.31 -0.21 10.45; O 5.19 -0.19 10.47; Ti 2.09 0.91 11.75; Si -0.36 -0.27 11.97; Ti -2.66 0.92 11.75; Ti -0.27 -3.22 11.75; Si -0.70 -2.23 -12.10; Si 1.66 1.90 -12.10; Si 4.40 -0.27 11.97; Si 4.06 -2.23 -12.10; Si -5.11 -0.27 11.96"}, "run_times": ["relaxations with the learned potential PET-MAD, which propose the guest's sites, 4 runs (96 to 108 atoms): 172 to 787 s each on 16 vCPUs (AMD EPYC, Intel Xeon).", "r²SCAN relaxation, 25 runs (96 to 109 atoms): 93 to 2,294 s each on 8 vCPUs (AMD EPYC, Intel Xeon).", "r²SCAN single point, with a search for lower electronic states, in the DFT code, 9 runs (96 to 109 atoms): 337 to 1,240 s each on 8 vCPUs (AMD EPYC, Intel Xeon).", "PBEsol stresses of the perfect crystal, for its lattice, in the DFT code (6 atoms): 76 s on 16 vCPUs (AMD EPYC).", "PBEsol single point, with a search for lower electronic states, in the DFT code, 4 runs (96 to 109 atoms): 206 to 431 s each on 8 vCPUs (AMD EPYC, Intel Xeon).", "RPBE stresses of the perfect crystal, for its lattice, in the DFT code (6 atoms): 59 s on 16 vCPUs (AMD EPYC).", "RPBE single point, with a search for lower electronic states, in the DFT code, 4 runs (96 to 109 atoms): 168 to 292 s each on 8 vCPUs (AMD EPYC).", "r²SCAN single point, with a search for lower electronic states, in the DFT code, 2 runs (108 to 109 atoms): 36 to 41 s each on one H200.", "r²SCAN single point, with a search for lower electronic states, in the DFT code, 2 runs (108 to 109 atoms): 34 to 38 s each on one H100.", "PBEsol single point, with a search for lower electronic states, in the DFT code, in which at least one calculation stopped for want of memory: 114 s on 8 vCPUs (AMD EPYC).", "PBEsol single point, with a search for lower electronic states, in the DFT code, 2 runs (108 to 109 atoms): 22 to 37 s each on one H100.", "RPBE single point, with a search for lower electronic states, in the DFT code, in which at least one calculation stopped for want of memory: 72 s on 8 vCPUs (AMD EPYC).", "RPBE single point, with a search for lower electronic states, in the DFT code, 2 runs (108 to 109 atoms): 26 to 27 s each on one H100.", "PBEsol single point, with a search for lower electronic states, in the DFT code, 2 runs (108 to 109 atoms): 22 to 26 s each on one H200.", "RPBE single point, with a search for lower electronic states, in the DFT code, 2 runs (108 to 109 atoms): 23 to 28 s each on one H200."]}